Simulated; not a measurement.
{"formula": "Ac2SeF4", "space_group": "R-3m", "property": "relaxed structure and formation energy", "method": {"name": "r²SCAN", "program": "dft", "known_error": "On oxides and halides in our tests, it missed measured formation enthalpies by 0.07 eV per atom and volumes by 1% on average."}, "notes": ["A learned potential took the relaxation's first steps, and DFT finished it. No distortion of lower symmetry was looked for, except any that an order of spins or orbitals brings, so the crystal may be unstable against one.", "The values with spin–orbit coupling rest on a further run, with no atom moved. All the others leave it out.", "The hull is built from a list of measured and predicted phases of these elements, in the same method. Most of those were relaxed by a learned potential and then loosely by DFT, which in a few left the potential's cell as it was.", "A label such as F1 counts that element's sites, in the structure's order.", "The formation energy is relative to fcc Ac, trigonal Se and F₂ molecules.", "Our list of phases has no other structure of this formula, so none was compared.", "Actinium has no stable isotope, so this crystal is radioactive.", "The gap of a halide in r²SCAN is typically 25 to 35% too narrow, by our tests.", "With spin–orbit coupling a gap in r²SCAN is usually too narrow, so it needn't be nearer the real one than the gap without."], "structure": {"cell": {"a": 4.326, "c": 23.972}, "sites": [["Ac", "6c", 0, 0, 0.2432], ["Se", "3a", 0, 0, 0], ["F", "6c", 0, 0, 0.1383], ["F", "6c", 0, 0, 0.4322]], "relaxed_in": "r²SCAN", "before_relaxation": {"source": "a calculated one from the Alexandria database", "space_group": "R-3m", "cell": {"a": 4.347, "c": 24.063}, "sites": [["Ac", "6c", 0, 0, 0.2437], ["Se", "3a", 0, 0, 0], ["F", "6c", 0, 0, 0.1387], ["F", "6c", 0, 0, 0.4305]]}}, "values": {"formation_energy_eV_per_atom": -4.102, "energy_above_hull_meV_per_atom": 0, "cohesive_energy_eV_per_atom": 5.97, "band_gap_eV": 4.28, "gap_is_direct": true, "least_direct_gap_eV": 4.28, "density_g_per_cm3": 7.81, "volume_Å3_per_atom": 18.5, "magnetic_order": "none", "formation_energy_with_spin_orbit_eV_per_atom": -4.096, "band_gap_with_spin_orbit_eV": 4.11, "least_direct_gap_with_spin_orbit_eV": 4.11, "dimensions_of_bonding": 3, "is_polar": false, "nearest_neighbours_Å": {"Ac–F": 2.51, "Ac–Se": 3.3}, "neighbours": {"Ac": "7 F (4 at 2.51 and 3 at 2.75 Å) and 3 Se at 3.30 Å", "Se": "6 Ac at 3.30 Å", "F1": "4 Ac (1 at 2.51 and 3 at 2.75 Å)", "F2": "3 Ac at 2.51 Å"}, "lowest_mixture_of_other_formulas": [{"formula": "AcF3", "space_group": "P6_3cm", "share_of_atoms": 0.571, "formation_energy_eV_per_atom": -4.577, "structure_is_by_analogy": true}, {"formula": "AcSeF", "space_group": "P6_3/mmc", "share_of_atoms": 0.429, "formation_energy_eV_per_atom": -3.424, "structure_is_by_analogy": true}], "energy_above_that_mixture_meV_per_atom": -19}, "notes_on_the_results": {"notes": ["Through its 3 Se and 7 F, Ac shares faces with 6 Ac, edges with 6 Ac, and corners with 3 Ac.", "The relaxed crystal is itself among the listed phases, one built by analogy with a form of Ce₂SeF₄.", "No moments survive from a start with parallel spins.", "The band gap is direct, at the zone-boundary point k = (0, 0, 1.5). Here k is in the reciprocal axes of the conventional cell."]}, "run_times": {"relaxation_and_ground_state": ["The learned potential PET-MAD, first guess at the structure, which DFT may not use (7 atoms): 10 s on 4 vCPUs (Intel Xeon).", "r²SCAN single point, 3 runs (7 atoms): from 3 s (49 k-points) to 13 s (81 k-points, spin-polarised) on 4 vCPUs (AMD EPYC), summing to 28 s.", "r²SCAN relaxation (7 atoms, 81 k-points, 8 steps): 31 s on 4 vCPUs (AMD EPYC).", "r²SCAN single point with band energies, 2 runs (7 atoms, 81 k-points): 6 s (bands at 3 k-points) and 9 s (bands at 50 k-points) on 4 vCPUs (AMD EPYC).", "r²SCAN+SOC single point with band energies (7 atoms, 49 k-points, bands at 6 k-points): 15 s on 4 vCPUs (AMD EPYC).", "r²SCAN+SOC single point with band energies (7 atoms, 49 k-points, with a search for the band edges over many further k-points): 40 s on 16 vCPUs (AMD EPYC).", "Together these used 17 vCPU-minutes."]}}